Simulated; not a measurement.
{"material": "amorphous As₄₉Sb₁₆S₂₂Se₁₃", "nominal_atomic_percent": {"As": 49.0, "S": 22.0, "Sb": 16.0, "Se": 13.0}, "how_its_cells_were_made": "A learned potential (a NEP) cooled 6 melts of about 100 atoms (starting temperature 1200 K) at 0.7 K/ps, under 0.3 GPa, and another, PET-MAD, annealed them. VASP, in r²SCAN+rVV10 without spin, then relaxed each glass's atoms and volume at 0 K. The melts were cooled under a load, which was chosen to bring six trial glasses near their measured densities. So fast a quench leaves more disorder than a real glass has, and the composition may really crystallise or unmix.", "cell": "Number 5 of 6. One cell's values scatter about the glass's.", "atoms_in_the_cell": {"As": 48, "S": 22, "Sb": 16, "Se": 13}, "structure": {"method": "A learned potential's quench, last relaxed in r²SCAN+rVV10 by our DFT code.", "cubic_cell_side_angstrom": 13.887, "positions_angstrom": {"As": [[1.99, 3.25, 13.1], [9.31, 11.85, 2.59], [12.54, 3.65, 8.46], [13.67, 3.83, 1.88], [12.44, 13.76, 3.0], [7.11, 7.99, 10.43], [2.38, 1.39, 2.34], [8.52, 13.41, 6.48], [4.27, 10.09, 5.11], [3.46, 5.91, 12.41], [12.44, 10.21, 3.87], [1.22, 1.65, 9.57], [3.55, 3.21, 1.13], [8.46, 8.52, 8.42], [11.97, 8.84, 5.94], [11.03, 12.18, 4.36], [5.78, 4.84, 6.23], [10.98, 8.88, 9.53], [7.76, 4.88, 7.66], [6.55, 5.16, 12.57], [4.11, 0.66, 4.02], [11.52, 4.38, 6.04], [5.0, 4.92, 10.66], [8.77, 6.86, 6.59], [2.59, 5.86, 6.02], [2.88, 4.1, 4.28], [11.04, 6.38, 7.41], [0.1, 10.57, 8.78], [8.39, 6.03, 11.25], [1.04, 2.92, 7.43], [4.0, 8.41, 3.27], [5.68, 11.46, 3.56], [12.49, 2.23, 12.18], [0.52, 8.31, 6.21], [0.85, 2.72, 3.82], [11.71, 10.54, 7.7], [7.81, 10.28, 3.84], [2.74, 4.57, 8.15], [6.82, 10.13, 7.55], [4.86, 10.14, 1.58], [0.03, 3.54, 10.65], [1.82, 4.98, 0.98], [3.9, 0.32, 13.11], [3.19, 2.19, 5.79], [0.13, 1.96, 0.27], [4.67, 3.06, 7.53], [8.61, 10.92, 6.05], [1.91, 13.21, 6.76]], "S": [[11.38, 1.71, 8.66], [8.76, 3.82, 4.13], [13.73, 0.15, 6.32], [6.46, 0.09, 7.1], [11.42, 1.7, 3.95], [11.28, 0.03, 1.06], [5.34, 6.83, 9.43], [9.6, 10.08, 10.87], [2.99, 11.43, 1.38], [10.94, 9.1, 2.55], [8.56, 13.55, 12.09], [13.56, 11.18, 0.74], [0.33, 6.07, 5.95], [12.79, 9.07, 11.25], [0.5, 8.34, 8.52], [1.86, 6.74, 11.01], [1.51, 10.99, 7.0], [7.34, 8.4, 0.93], [9.8, 5.95, 1.29], [5.58, 13.67, 0.56], [4.44, 7.96, 12.62], [13.21, 7.12, 0.39]], "Sb": [[9.78, 1.78, 2.12], [7.19, 13.88, 9.72], [0.42, 12.79, 12.92], [1.62, 9.58, 0.55], [7.9, 7.08, 2.8], [11.9, 6.79, 2.4], [3.39, 8.54, 10.48], [9.55, 7.57, 13.17], [7.29, 12.11, 13.5], [13.08, 13.88, 8.72], [9.28, 3.01, 6.42], [3.99, 12.61, 10.94], [11.35, 10.42, 12.69], [12.04, 6.21, 12.2], [7.31, 2.5, 12.49], [6.31, 3.44, 3.97]], "Se": [[1.63, 8.37, 2.91], [12.08, 12.7, 11.64], [6.12, 5.27, 2.16], [1.94, 11.03, 11.53], [2.49, 12.75, 4.46], [5.8, 8.49, 6.11], [10.74, 5.02, 9.44], [5.77, 10.94, 11.71], [4.92, 1.91, 11.56], [9.33, 12.83, 8.72], [8.08, 0.01, 3.06], [8.03, 2.48, 10.01], [11.03, 3.91, 13.06]]}}, "density": {"method": "The volume that VASP's r²SCAN+rVV10 gave after the learned potential's quench.", "known_error": "It was about 4% under the measured density in 32 chalcogenide glasses and films.", "g_per_cm3": 4.51}, "thermal_conductivity": {"method": "Calculated by the harmonic theory of Allen and Feldman, in r²SCAN+rVV10 without spin, by our plane-wave PAW DFT code. That relaxed the cell's atoms again at its volume, to 0.003 eV/Å, and found its force constants by perturbation theory, at 300 eV and Γ. They were interpolated to 4×4×4 wavevectors, with the long-ranged forces of the Born charges. A mode's diffusivity sums its couplings to the others by the heat flux, and we gave that sum's delta function a Gaussian's standard deviation of 0.48 meV, which is four spacings of the lower half of the modes. The modes have Bose–Einstein statistics, and the structure is frozen at every temperature. Anharmonicity, the long free paths of sound waves, any electrons' heat and a film's interfaces are left out.", "known_error": "It usually reads low, and it failed its check on changes. For about 35 chalcogenide glasses and films at room temperature, it gave a median of about 0.75 of the measured value, and 0.6 to 1.15 for eight in ten. Most bulk selenides read about 0.7, as did Ge₂Sb₂Te₅, the best-measured film, while one laboratory's films and two Te-rich glasses mostly read high. It followed the changes among bulk Ge–Ga–Se glasses, but among like tellurides it did worse than assuming none. Other temperatures are unchecked, and many such glasses soften or crystallise below 600 K.", "at_300_k_w_per_m_k": 0.16, "along_x_y_and_z_at_300_k_w_per_m_k": [0.155, 0.169, 0.155], "by_temperature_w_per_m_k": {"100 K": 0.143, "150 K": 0.153, "200 K": 0.157, "250 K": 0.159, "300 K": 0.16, "400 K": 0.161, "500 K": 0.162, "600 K": 0.162}}, "dielectric_response": {"method": "Perturbation theory in r²SCAN+rVV10 by our DFT code, on one shifted k-point, with the ions' part from the harmonic modes at Γ. One soft mode can dominate that part in a cell.", "known_error": "These weren't checked against measurements, and defect levels in a quenched cell's gap can inflate them. In 99 chalcogenide cells the electronic constant was a median 6% above that of a method in VASP, and the static one 9%. In this cell, the program warned that the k-points may be too few for this response.", "electronic_dielectric_constant": 11.2, "static_dielectric_constant": 18.4, "mean_born_charges_e": {"As": 0.46, "S": -1.93, "Sb": 2.61, "Se": -1.65}}, "run_times": ["r²SCAN+rVV10 relaxation, perturbation theory with a field and Allen–Feldman sums in our DFT code (99 atoms): 748 s on 16 vCPUs (AMD EPYC)."]}